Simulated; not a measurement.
{"formula": "CaP3", "space_group": "C2/m", "property": "refractive index and optical absorption", "method": {"name": "r²SCAN by independent particles, moved to HSE06's gap, without excitons, local fields, phonons or spin–orbit coupling", "program": "dft", "known_error": "In our tests on 54 crystals with direct gaps over 1.2 eV, it missed the refractive index measured below the gap by 3% on average, while Abbe numbers were about a quarter too high, and absorption near the edge was often only half the measured."}, "caution": "Some of these results are doubtful; see the notes after them.", "values": {"refractive_index_at_long_wavelengths": 3.25, "electronic_permittivity": 10.6, "refractive_index_at_589_nm": 3.72, "refractive_index_at_589_nm_by_polarisation": {"at 31° from c": 3.61, "at 47° from a": 3.76, "along b": 3.79}, "birefringence_at_long_wavelengths": 0.306, "birefringence_at_589_nm": 0.182, "abbe_number": null, "onset_of_direct_absorption_at_1_per_μm_eV": 0.96, "onset_above_band_gap_eV": 0.3, "onset_of_direct_absorption_at_10_per_μm_eV": 2.26, "direct_absorption_at_589_nm_per_μm": 8.6, "efficiency_of_an_ideal_solar_cell_0.5_μm_thick_by_direct_absorption_percent": 15.4}, "structure": {"cell": {"a": 11.164, "b": 7.314, "c": 8.319, "beta": 105.99}, "sites": [["Ca", "4i", 0.0433, 0, 0.2334], ["Ca", "4i", 0.2977, 0, 0.7219], ["P", "4i", 0.3223, 0, 0.3392], ["P", "4i", 0.422, 0, 0.1397], ["P", "8j", 0.1013, 0.2554, 0.5205], ["P", "8j", 0.1491, 0.2469, 0.9925]], "relaxed_in": "r²SCAN", "starting_structure": "a guess, made by putting other elements into another crystal's structure, and relaxing or resizing it with learned potentials"}, "ground_state": {"method": "r²SCAN", "program": "dft", "energy_above_hull_meV_per_atom": 16, "magnetic_order": "none"}, "notes_on_the_results": {"notes": ["Every transition is moved up by 0.40 eV, which makes the least direct gap 0.84 eV, as in HSE06. The band gap in HSE06 is 0.67 eV, and without phonons nothing is absorbed between the two.", "The transition across r²SCAN's least direct gap, at Γ, is forbidden or nearly so: its Kane energy 2|p|²/m is under 0.01 eV. The first transition at that point whose mean Kane energy is 1 eV or more lies 1.64 eV higher.", "Some polarisation reaches 1 per μm at 0.87 eV, and at 1.77 eV all of them do, a spread of 0.90 eV. The first polarisation lies along b and the last nearly perpendicular to the bc plane, 90° apart.", "Up to 8 eV, the mean ε₂, smoothed by 0.1 eV, has peaks of 0.71 at 1.1 eV and 14 at 4.8 eV.", "Light of 589 nm lies above the direct gap, so the index there is the real part of a complex one, which we haven't tested and which can change fast with the wavelength. The mean index rises by 0.2165 from 656 to 486 nm, for an Abbe number of 12.6, which doesn't count, since the crystal absorbs at or near those wavelengths.", "Sunlight (AM1.5G) offers 61.1 mA/cm² above the band gap of 0.67 eV, of which a film 500 nm thick on a mirror, with no reflection at its front, absorbs 43.5 by direct transitions. With only the radiative loss of a perfect absorber with that gap, a film's efficiency would be 15.4%.", "The onsets share the error of HSE06's gap. In our tests on 27 semiconductors to which it gave under 1 eV, HSE06 missed the measured gap by 0.2 eV on average.", "The remaining notes are on the crystal's structure and ground state.", "The crystal lies 16 meV per atom above another structure of this formula, one from the Materials Project in space group P-1.", "In r²SCAN, a gap as narrow as this crystal's is often half the real one, or less."]}, "run_times": {"this_property": ["HSE06 single point with band energies, 2 runs (16 atoms, 48 k-points): 20 s (bands at 2 k-points) and 24 s (bands at 5 k-points) on 16 vCPUs (AMD EPYC).", "r²SCAN single point with independent-particle optics (16 atoms, 128 k-points, 64-point k-mesh for the optics, 133 bands, k·p interpolation between the k-points): 28 s on 16 vCPUs (AMD EPYC).", "r²SCAN single point with independent-particle optics (16 atoms, 128 k-points, 1 k-point for the optics, 40 empty bands): 13 s on 16 vCPUs (AMD EPYC).", "Together these used 23 vCPU-minutes."]}}